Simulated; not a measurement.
{"guest": "Ti", "face": "ε-TaN(10-11)", "about": "Ti in place of Ta, from the face inwards. That bears on whether it gathers at the face of a growing film of TaN, or is buried in it. The face was cut from the crystal with a = 5.21, c = 2.91 Å, with N outermost.", "method": "Plane-wave PAW DFT in VASP 6.6.1, with its usual datasets at 450 eV. rev-vdW-DF2 made the structures, from the proposals of the learned potential PET-MAD. RPBE, BEEF-vdW and r²SCAN+rVV10 are single points on those, with all lengths scaled to each one's own lattice. The face is an ideal one, in a small cell with no other defect, and energies are electronic unless they say otherwise. The slab is Ta45N45, 11.6 Å thick with its lowest 33 atoms held, in a cell of 0.84 nm² by 25.2 Å. Its k-mesh is 2×2 shifted for structures and 4×4 shifted for energies, which are extrapolated from a Gaussian smearing of 0.2 eV, and have a dipole correction. The slab's runs have no spin, and each state was tested for a magnet from one start in rev-vdW-DF2. Against rev-vdW-DF2's, lengths are +0.8% in RPBE, +0.4% in BEEF-vdW, -0.2% in r²SCAN+rVV10. The guest is counted from solid Ti, and the atom that it replaces from solid Ta, which needn't be in equilibrium with this compound.", "search": "One Ta atom was replaced in each of 4 of its planes, which belong to 2 unlike sublattices. Energies are compared within each. At each site, PET-MAD relaxed 32 starts up to 1.5 Å off the site, and DFT the lowest one or two that stayed within 2.4 Å of it and left the other atoms on theirs. Any structure in which whole planes of the film had slid was set aside, even if lower, since these values are for the unfaulted film. The guest may be lower between the atoms, on top of the face, or where a neighbour has filled the site, none of which is sought here, and nor is any barrier.", "known_errors": ["Our check against measurements, mostly quoted ones, had only lone atoms in pure metals, with no halogen and only two on a lattice site. It added the interstitials' zero-point energies. For the deepest H's energy against the enthalpy of solution in the bulk, in 14 cases (H), rev-vdW-DF2 was off by a mean 0.11 eV (24% of their mean size), and by 21% in the changes between them, which met our mark. The first figure is 42% in RPBE, 52% in BEEF-vdW and 23% in r²SCAN+rVV10. For the face's state against the deepest, beside the enthalpy of segregation, in 15 cases (C, S, Si and H), rev-vdW-DF2 was off by a mean 0.29 eV (23% of their mean size), and by 56% in the changes between them, which missed our mark. The first figure is 25% in RPBE, 25% in BEEF-vdW and 30% in r²SCAN+rVV10. Those on a lattice site were off by 0.70 eV (50%) and 0.75 eV (79%), against measurements that we had marked beforehand as weak.", "In random samples, the differences between a case's states and tops moved by a mean 0.01 eV (1% of their mean size) and at most 0.10 eV, in 174 cases, with two more k-points each way in rev-vdW-DF2. Lone atoms' formation energies then moved by a mean 0.01 eV (1% of their mean size) and at most 0.14 eV, in 171 cases. The Bader charges' grid wasn't tested.", "Our DFT code, a second code with its own datasets, differed on the energies between states and tops by a mean 0.02 eV (1% of their mean size) and at most 0.14 eV, in 122 cases, and in r²SCAN+rVV10 by a mean 0.02 eV (1% of their mean size) and at most 0.15 eV, in 122 cases. It didn't repeat the formation energies.", "On lattice sites, a larger slab moved those differences in rev-vdW-DF2 by a mean 0.11 eV (13% of their mean size) and at most 0.53 eV, in 18 cases, and the formation energies by a mean 0.09 eV (5% of their mean size) and at most 0.59 eV, in 20 cases.", "Between the atoms, a larger slab moved those differences in rev-vdW-DF2 by a mean 0.08 eV (4% of their mean size) and at most 0.37 eV, in 9 cases, and the formation energies by a mean 0.05 eV (4% of their mean size) and at most 0.20 eV, in 9 cases.", "With three times the starts, on the same potential, 1 of 119 states and 1 of 15 tops were new or over 0.05 eV lower."], "sites": [{"site_under_the_outermost_atoms_Å": 0.6, "sublattice": "A", "the_guest_lies": "in the site", "formation_energy_eV": {"rev-vdW-DF2": -1.31, "RPBE": -1.24, "BEEF-vdW": -1.31, "r²SCAN+rVV10": -1.32, "range": "0.08 eV, 6% of their mean size", "signs": "agree"}, "energy_over_that_at_3.7_Å_eV": {"rev-vdW-DF2": -0.28, "RPBE": -0.25, "BEEF-vdW": -0.28, "r²SCAN+rVV10": -0.24, "range": "0.04 eV, 15% of their mean size", "signs": "agree"}, "in_rev-vdW-DF2": {"move_off_the_site_Å": 0.06, "height_over_the_clean_face's_outermost_atoms_Å": -0.6, "nearest_neighbours_Å": {"N": [1.95, 2.02, 2.14, 2.16], "Ta": [2.79, 2.92, 3.04, 3.14, 3.19]}, "bader_charge_e": 1.54, "largest_move_of_a_film_atom_Å": 0.06, "it_and_its_neighbours_Å": "Ti 0.00 0.00 -0.60; N 0.18 1.85 -0.03; N -0.69 0.71 -2.36; N 1.02 -1.47 -1.78; N -1.64 -1.39 -0.86; Ta -0.87 -1.37 -2.87; Ta -1.37 2.50 -1.23; Ta 2.94 -0.45 -1.25; Ta 1.82 2.54 -0.90; Ta 1.01 1.34 -3.31"}}, {"site_under_the_outermost_atoms_Å": 0.9, "sublattice": "B", "the_guest_lies": "in the site", "formation_energy_eV": {"rev-vdW-DF2": -0.79, "RPBE": -0.76, "BEEF-vdW": -0.8, "r²SCAN+rVV10": -0.81, "range": "0.05 eV, 6% of their mean size", "signs": "agree"}, "energy_over_that_at_3.3_Å_eV": {"rev-vdW-DF2": -0.07, "RPBE": -0.05, "BEEF-vdW": -0.09, "r²SCAN+rVV10": -0.06, "range": "0.04 eV, of values near zero", "signs": "agree"}, "in_rev-vdW-DF2": {"move_off_the_site_Å": 0.04, "height_over_the_clean_face's_outermost_atoms_Å": -0.91, "nearest_neighbours_Å": {"N": [1.96, 2.0, 2.06], "Ta": [2.82, 3.1, 3.16, 3.21]}, "bader_charge_e": 1.49, "largest_move_of_a_film_atom_Å": 0.04, "it_and_its_neighbours_Å": "Ti 0.00 0.00 -0.91; N -1.63 -0.64 -0.03; N 1.75 -0.97 -0.85; N 0.07 1.86 -1.79; Ta -0.82 -1.20 -3.33; Ta -1.78 -2.52 -0.57; Ta 1.08 -2.96 -1.23; Ta -3.20 -0.02 -1.22"}}, {"site_under_the_outermost_atoms_Å": 3.3, "sublattice": "B", "the_guest_lies": "in the site", "formation_energy_eV": {"rev-vdW-DF2": -0.72, "RPBE": -0.7, "BEEF-vdW": -0.71, "r²SCAN+rVV10": -0.75, "range": "0.05 eV, 7% of their mean size", "signs": "agree"}, "in_rev-vdW-DF2": {"move_off_the_site_Å": 0.01, "height_over_the_clean_face's_outermost_atoms_Å": -3.31, "nearest_neighbours_Å": {"N": [2.01, 2.02, 2.02], "Ta": [2.84, 2.93, 3.19]}, "bader_charge_e": 1.42, "largest_move_of_a_film_atom_Å": 0.04, "it_and_its_neighbours_Å": "Ti 0.00 0.00 -3.31; N 1.65 -1.15 -3.31; N -0.02 1.78 -4.26; N -1.68 -0.63 -2.38; Ta 0.82 1.22 -0.89; Ta -0.92 -1.31 -5.77; Ta -0.99 -1.33 -0.59"}}, {"site_under_the_outermost_atoms_Å": 3.7, "sublattice": "A", "the_guest_lies": "in the site", "formation_energy_eV": {"rev-vdW-DF2": -1.03, "RPBE": -0.99, "BEEF-vdW": -1.03, "r²SCAN+rVV10": -1.08, "range": "0.09 eV, 9% of their mean size", "signs": "agree"}, "in_rev-vdW-DF2": {"move_off_the_site_Å": 0.01, "height_over_the_clean_face's_outermost_atoms_Å": -3.71, "nearest_neighbours_Å": {"N": [2.14, 2.15, 2.15, 2.17, 2.17, 2.17], "Ta": [2.9, 2.94, 2.99, 2.99, 3.0]}, "bader_charge_e": 1.63, "largest_move_of_a_film_atom_Å": 0.05, "it_and_its_neighbours_Å": "Ti 0.00 0.00 -3.71; N 1.61 -0.44 -2.38; N -0.99 0.34 -1.84; N 0.71 1.99 -3.32; N 0.72 -1.73 -4.79; N -1.88 -0.92 -4.28; N -0.19 0.70 -5.75; Ta -0.89 -1.29 -6.15; Ta 0.90 1.36 -1.27; Ta 1.42 2.07 -5.34; Ta 1.42 -2.51 -2.91; Ta -2.85 0.42 -2.90"}}], "run_times": ["rev-vdW-DF2 single points on a crystal at several volumes in VASP, 3 runs (1 to 6 atoms): 398 to 539 s each on 16 vCPUs (AMD EPYC).", "RPBE single points on a crystal at several volumes in VASP, 3 runs (1 to 6 atoms): 25 to 100 s each on 16 vCPUs (AMD EPYC).", "BEEF-vdW single points on a crystal at several volumes in VASP, 3 runs (1 to 6 atoms): 386 to 542 s each on 16 vCPUs (AMD EPYC).", "r²SCAN+rVV10 single points on a crystal at several volumes in VASP, 3 runs (1 to 6 atoms): 97 to 345 s each on 16 vCPUs (AMD EPYC, Intel Xeon).", "a search with the learned potential PET-MAD, 5 runs (90 atoms): 61 to 92 s each on 16 vCPUs (AMD EPYC).", "rev-vdW-DF2 relaxation of a slab in VASP, with the learned potential PET-MAD choosing the steps, 6 runs (90 atoms): 694 to 1,151 s each on 16 vCPUs (AMD EPYC, Intel Xeon).", "rev-vdW-DF2 single point on a slab in VASP, with Bader's charges by critic2, 10 runs (90 atoms): 1,063 to 3,316 s each on 16 vCPUs (AMD EPYC, Intel Xeon).", "RPBE, BEEF-vdW and r²SCAN+rVV10 single points on a slab in VASP, 5 runs (90 atoms): 4,599 to 6,004 s each on 16 vCPUs (AMD EPYC, Intel Xeon).", "rev-vdW-DF2 test for spin in VASP, 5 runs (90 atoms): 1,275 to 9,084 s each on 16 vCPUs (AMD EPYC, Intel Xeon)."]}